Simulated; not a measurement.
{"formula": "Y3Ir3Si", "space_group": "C2/m", "property": "Mössbauer parameters", "of": {"nucleus": "193Ir"}, "method": {"name": "r²SCAN", "program": "dft", "known_error": "These runs use's own PAW data, which differ from the ground state's."}, "notes": ["Spin–orbit coupling is left out, which can move the gradients at and beside Ir. In our tests it moved some heavy elements' by next to nothing, and Bi's in Bi₂Se₃ by over half.", "Where the asymmetry is near 1, the signs and Vzz's axis say little."], "values": {"sites": {"Ir1": {"isomer_shift_mm_per_s": 0.6, "quadrupole_splitting_mm_per_s": 0.57, "Vzz_1e21_V_per_m2": 3.65, "asymmetry": 0.16, "Vzz_axis": "along b"}, "Ir2": {"isomer_shift_mm_per_s": 2.14, "quadrupole_splitting_mm_per_s": 3.15, "Vzz_1e21_V_per_m2": 19.8, "asymmetry": 0.45, "Vzz_axis": "along b"}, "Ir3": {"isomer_shift_mm_per_s": 1.88, "quadrupole_splitting_mm_per_s": 3.65, "Vzz_1e21_V_per_m2": 21.1, "asymmetry": 0.88, "Vzz_axis": "along b"}}, "mean_isomer_shift_mm_per_s": 1.54}, "structure": {"cell": {"a": 10.33, "b": 4.012, "c": 14.492, "beta": 108.66}, "sites": [["Y", "4i", 0.0132, 0, 0.3801], ["Y", "4i", 0.1111, 0, 0.9265], ["Y", "4i", 0.2415, 0, 0.2218], ["Ir", "4i", 0.3311, 0, 0.4606], ["Ir", "4i", 0.3861, 0, 0.9228], ["Ir", "4i", 0.4605, 0, 0.7626], ["Si", "4i", 0.2739, 0, 0.6121]], "relaxed_in": "r²SCAN", "starting_structure": "a calculated one from the Alexandria database"}, "ground_state": {"method": "r²SCAN", "program": "dft", "energy_above_hull_meV_per_atom": 50, "magnetic_order": "none"}, "notes_on_the_results": {"notes": ["The parameters are for atoms at rest. Velocities are for the γ ray of 73 keV. The splitting has the sign of eQVzz, for the ground level's tabulated quadrupole moment Q of +751 mb (Stone, IAEA, INDC(NDS)-0833, 2021). A site's number counts its element's sites in the structure's order.", "By Löwdin's projections in the DFT code, Ir1's d orbitals hold 8.14 electrons, and dxy + dx²−y² − (dxz + dyz)/2 − dz² is +0.05, with z along the axis of Vzz; Ir2's d orbitals hold 8.21 electrons, and dxy + dx²−y² − (dxz + dyz)/2 − dz² is −0.09, with z along the axis of Vzz; Ir3's d orbitals hold 8.21 electrons, and dxy + dx²−y² − (dxz + dyz)/2 − dz² is −0.12, with z along the axis of Vzz. These counts move charge from anions to cations, so they compare only between sites with like neighbours, and to about 0.03 electron. A positive imbalance makes Vzz more positive, but uneven p orbitals, which aren't counted, often outweigh it.", "The isomer shift is against Ir metal, from the density at the nucleus by a straight line that is fitted to the measured shifts of 7 sites. So few sites make the known error itself unsure, and five of them are complex ions, which we calculated in salts of our own choice."]}, "run_times": {"this_property": ["r²SCAN single point with electric field gradients (14 atoms, 800 k-points): 53 s on 16 vCPUs (Intel Xeon).", "r²SCAN single point with electric field gradients on a coarser k-mesh as a check (14 atoms, 400 k-points): 57 s on 4 vCPUs (Intel Xeon).", "r²SCAN single point (14 atoms, 400 k-points): 30 s on 16 vCPUs (AMD EPYC).", "Together these used 26 vCPU-minutes."]}}